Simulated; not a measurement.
{"formula": "CdP4", "space_group": "P2_1/c", "property": "relaxed structure and ground state", "method": {"name": "r²SCAN", "program": "ABINIT 10.8.3", "in_general": "The crystal is relaxed with density functional theory in ABINIT, a plane-wave PAW code, using r²SCAN, a meta-GGA functional, with spin. DFT starts from a learned potential's guess (PET-MAD or PET-OMat) where that lies near the starting structure, and from the starting structure too where the guess goes far. A few collinear magnetic orders are tried wherever a moment survives, and the relaxation keeps the starting symmetry unless such an order lowers it. All this is at 0 K, for perfectly ordered crystals, without zero-point energy, spin–orbit coupling, a Hubbard U or long-range dispersion forces. ABINIT's PAW files are the JTH set, which was made with PBE."}, "structure": {"cell": {"a": 5.29, "b": 5.174, "c": 7.669, "beta": 99.51}, "sites": [["Cd", "2a", 0, 0, 0], ["P", "4e", 0.2623, 0.2101, 0.7519], ["P", "4e", 0.3994, 0.6019, 0.1002]], "relaxed_in": "r²SCAN", "starting_structure": "a measured one from the Crystallography Open Database", "before_relaxation": {"space_group": "P2_1/c", "cell": {"a": 5.27, "b": 5.19, "c": 7.66, "beta": 99.47}, "sites": [["Cd", "2a", 0, 0, 0], ["P", "4e", 0.259, 0.205, 0.75], ["P", "4e", 0.398, 0.603, 0.097]]}}, "values": {"volume_Å3_per_atom": 20.7, "density_g_per_cm3": 3.79, "formation_energy_eV_per_atom": -0.143, "band_gap_eV": 0.63, "least_direct_gap_eV": 0.81, "magnetic_order": "none"}, "measured": ["Measured at an unlisted temperature: a = 5.270 Å, b = 5.190 Å, c = 7.660 Å and β = 99.47° (Krebs et al., Zeitschrift für anorganische und allgemeine Chemie 285, 15, 1956; COD 1537549). The relaxed volume is 0.2% larger. In the measured cell, the relaxed fractional coordinates put every atom within 0.04 Å of its measured place."], "notes_on_the_results": {"notes": ["Relaxed CdP₄: space group P2_1/c, 10 atoms in the primitive cell, 20.70 Å³ per atom, 3.79 g/cm³", "Neighbours: Cd has 6 P (2 at 2.65, 2 at 2.76 and 2 at 2.96 Å) [CdP₆ octahedron, uneven bonds, angles 87 to 93°]. P1 has 2 P at 2.18 Å (107° apart) and 2 Cd at 2.65 and 2.76 Å. P2 has 3 P (2 at 2.18 and 1 at 2.27 Å) and 1 Cd at 2.96 Å.", "Formation energy: −0.143 eV per atom, from hcp Cd (space group P6_3/mmc) and black P (space group Cmce; measured enthalpies usually start from red P or else from white P, which lies higher).", "Magnetism: no moments survive from a start with parallel spins.", "Band gap (r²SCAN): 0.63 eV, indirect, from Γ to a point near k = (0.11, 0, −0.21). At their nearest, the two edges' k-points lie 0.20 Å⁻¹ apart. The least direct gap is 0.81 eV, at a point near k = (0.04, 0, −0.01). Here k is in the reciprocal axes of the conventional cell."]}, "run_times": {"this_calculation": ["ABINIT, r²SCAN single point, 3 runs (10 atoms): from 91 s (24 k-points, spin-polarised, light settings) to 1.9 min (128 k-points) on 16 vCPUs (AMD EPYC), summing to 5.1 min.", "The learned potential PET-OMat, finite-difference Hessian to precondition DFT's relaxation (10 atoms): 12 s on 4 vCPUs (AMD EPYC).", "ABINIT, r²SCAN relaxation (10 atoms, 48 k-points, 4 steps): 36 min on 16 vCPUs (AMD EPYC).", "ABINIT, r²SCAN single point with band energies (10 atoms, 96 k-points, bands at 247 k-points): 7.6 min on 16 vCPUs (AMD EPYC).", "Together these used 13 vCPU-hours."]}}